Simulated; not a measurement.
{"formula": "C8H24FeGe4N2S10", "space_group": "I-4", "property": "dielectric response", "method": {"name": "r²SCAN+rVV10 finite displacements for the vibrations and the Born charges, by forces and Berry phases, and HSE06 perturbation theory for the electronic permittivity, at 0 K, in its magnetic order", "program": "dft", "known_error": "In our tests of this method on magnetic insulators in which HSE06 gave a value, most of them with a U, the electronic permittivity was typically 5% from the measured one (12 crystals, whose mean errors reached 10%), and the static one typically 7% (15, many measured at room temperature, whose mean errors reached 21%), but no tested crystal was molecular or hydrogen-bonded."}, "notes": ["Perturbation theory here doesn't take r²SCAN with spin, so the electronic permittivity is HSE06's, on the same structure.", "Harmonic stretches of bonds to H lie several per cent above the real ones.", "The indices and the reflectance, at normal incidence, hold well below the gap and above the vibrations, and the polarisability is by Clausius and Mossotti's relation. A single permittivity is a mean over directions, and the single index and the reflectance follow from the mean electronic permittivity. The principal indices are listed lowest first, and the birefringence is their spread.", "Tensors have x along a and y in the plane of a and b, and a Born tensor is that of the atom at its site's listed position, with a row for each direction of the field. An element's sites are numbered in the structure's order.", "The listed frequencies are harmonic, at Γ and transverse, with each degenerate set given once. Stability away from Γ wasn't calculated.", "The remaining notes are on the crystal's structure and ground state.", "Without a U, the gap in r²SCAN+rVV10 of a compound with moments on an open d shell can be several times too narrow.", "r²SCAN+rVV10 can choose the wrong magnetic order, or give one to a crystal that really has none."], "caution": "Some of these results are doubtful; see the notes after them.", "values": {"static_permittivity": null, "electronic_permittivity": 3.81, "ionic_permittivity": null, "refractive_index": 1.95, "principal_refractive_indices": [1.932, 1.962, 1.962], "birefringence": 0.029, "reflectance_below_the_gap": 0.104, "electronic_polarisability_Å3_per_formula_unit": 71.8, "static_permittivity_tensor": null, "electronic_permittivity_tensor": [[3.85, 0, 0], [0, 3.85, 0], [0, 0, 3.73]], "born_charges_e": [{"site": "N1", "mean": -0.49, "tensor": [[-0.5, 0.01, 0], [-0.01, -0.5, 0], [0, 0, -0.49]]}, {"site": "N2", "mean": -0.47, "tensor": [[-0.47, 0.02, 0], [-0.02, -0.47, 0], [0, 0, -0.47]]}, {"site": "H1", "mean": 0.08, "tensor": [[0.06, -0.02, -0.03], [0.03, 0.1, -0.05], [0.02, -0.02, 0.09]]}, {"site": "H2", "mean": 0.08, "tensor": [[0.03, 0.01, 0.07], [-0.01, 0.1, 0.04], [0.02, 0.01, 0.12]]}, {"site": "H3", "mean": 0.12, "tensor": [[0.19, 0.08, -0.02], [0.02, 0.05, 0.06], [0.06, 0.03, 0.11]]}, {"site": "H4", "mean": 0.08, "tensor": [[0.09, 0.01, -0.1], [0.06, 0.06, -0.05], [-0.02, -0.11, 0.11]]}, {"site": "H5", "mean": 0.09, "tensor": [[0.2, 0.01, 0.02], [-0.03, 0, 0.01], [0.05, -0.04, 0.06]]}, {"site": "H6", "mean": 0.08, "tensor": [[0.07, -0.01, -0.01], [0.01, 0.15, -0.01], [0.05, -0.02, 0.02]]}, {"site": "Fe", "mean": 1.53, "tensor": [[1.73, 0.39, 0], [-0.39, 1.73, 0], [0, 0, 1.13]]}, {"site": "Ge", "mean": 2.66, "tensor": [[2.43, -0.33, 0.01], [0.67, 2.92, -0.39], [-0.34, -0.3, 2.64]]}, {"site": "C1", "mean": 0.15, "tensor": [[-0.07, -0.05, -0.06], [-0.02, 0.38, 0.27], [-0.11, 0.25, 0.15]]}, {"site": "C2", "mean": 0.22, "tensor": [[0.13, 0.07, 0.09], [0.1, 0.31, 0.2], [0.07, 0.18, 0.22]]}, {"site": "S1", "mean": -1.51, "tensor": [[-0.89, -0.2, 0], [-0.76, -2.32, 0], [0, 0, -1.33]]}, {"site": "S2", "mean": -1.48, "tensor": [[-1.46, 0.08, -0.66], [-0.27, -1.36, -0.32], [-0.76, -0.2, -1.63]]}, {"site": "S3", "mean": -1.47, "tensor": [[-1.71, 0.3, 0.54], [0.08, -1.42, -0.07], [0.6, -0.04, -1.27]]}], "infrared_active_frequencies_cm-1": [32, 60, 71, 80, 96, 106, 108, 112, 118, 118, 129, 135, 146, 155, 157, 161, 195, 197, 266, 282, 286, 299, 340, 340, 357, 365, 369, 373, 381, 383, 395, 411, 415, 461, 474, 480, 504, 973, 973, 988, 988, 1095, 1117, 1202, 1217, 1309, 1316, 1324, 1327, 1444, 1446, 1452, 1452, 1461, 1470, 1471, 1494, 1508, 1509, 1521, 1527, 3027, 3027, 3044, 3045, 3137, 3137, 3140, 3141, 3142, 3142, 3176, 3176], "permittivity_that_each_adds": null, "other_optical_frequencies_cm-1": [44, 82, 107, 118, 132, 133, 185, 253, 275, 339, 360, 364, 379, 381, 397, 423, 772, 797, 1094, 1110, 1207, 1224, 1453, 1468, 1469, 1484, 1500, 1520, 3034, 3051, 3136, 3138, 3139, 3174], "highest_polar_longitudinal_frequency_cm-1": 3176}, "structure": {"cell": {"a": 9.368, "c": 14.181}, "sites": [["N", "2a", 0, 0, 0], ["N", "2c", 0, 0.5, 0.25], ["H", "8g", -0.0265, 0.151, 0.1058], ["H", "8g", 0.0702, 0.8539, 0.8966], ["H", "8g", 0.0628, 0.6414, 0.1445], ["H", "8g", 0.1014, 0.6244, 0.3536], ["H", "8g", 0.0501, 0.283, 0.2343], ["H", "8g", 0.2003, 0.9001, 0.9838], ["Fe", "2b", 0, 0, 0.5], ["Ge", "8g", 0.0684, 0.6797, 0.6603], ["C", "8g", 0.0306, 0.3748, 0.1889], ["C", "8g", 0.06, 0.1146, 0.0609], ["S", "4f", 0, 0.5, 0.5653], ["S", "8g", 0.1152, 0.2461, 0.7479], ["S", "8g", 0.146, 0.1592, 0.421]], "relaxed_in": "r²SCAN+rVV10", "starting_structure": "a calculated one from the Materials Project"}, "ground_state": {"method": "r²SCAN+rVV10", "program": "dft", "energy_above_hull_meV_per_atom": 60, "magnetic_order": "antiferromagnetic"}, "notes_on_the_results": {"notes": ["The static permittivity is too unsure to count as a result. A polar vibration, at 32 cm⁻¹, is too near zero to tell whether the crystal would distort, since for such a vibration a real frequency under 60 cm⁻¹ can't be told from an imaginary one. As calculated, the static permittivity would be 5.64 in the plane of a and b and 5.32 along c, with a mean of 5.53. The polar vibrations' mean frequency, weighted by what each adds and taken over inverse squares, is only roughly 87 cm⁻¹.", "The lowest optical vibration's kinetic energy is 42% C, 23% S and 21% H, and the highest one's 90% H.", "Where the gap without exact exchange is narrow or closed, as it is here, HSE06's electronic permittivity can be far off.", "For comparison, the crystal was relaxed again and calculated wholly in PBEsol, with a U of 3.5 eV on Fe, without dispersion forces. Its volume there is 2.5% larger. Its gap on the k-mesh is then 2.28 eV. That gives a mean electronic permittivity of 4.15 and no firm static one, with the lowest vibration at 24 cm⁻¹. That relaxation, and any run in PBEsol with phonons or Berry phases, count in this record's times, but not in its values.", "The remaining notes are on the crystal's structure and ground state.", "The spins lie 9.4 Å or more apart and hardly couple, so they would be paramagnetic at all but the lowest temperatures."]}, "run_times": {"this_property": ["r²SCAN+rVV10 finite-difference Γ-point phonons with their ground state (98 atoms, 36 k-points, spin-polarised): 2.9 h on 16 vCPUs (Intel Xeon).", "r²SCAN+rVV10 single point with Berry-phase polarisation, 76 runs (98 atoms, 48 k-points, spin-polarised): 49 s to 7.5 min each on 16 vCPUs, summing to 5.0 h.", "HSE06 single point (98 atoms, 8 k-points, spin-polarised): 7.7 min on 16 vCPUs (Intel Xeon).", "HSE06 DFPT permittivity and Born charges with their ground state (98 atoms, 8 k-points, further k-points of its own for the field's response, spin-polarised): 37 min on 32 vCPUs (Intel Xeon).", "PBEsol+U single point, 2 runs (98 atoms, 8 k-points, spin-polarised): 23 to 38 s each on 16 vCPUs (Intel Xeon).", "PBEsol+U search for the lowest filling of the orbitals (98 atoms, 4 k-points, spin-polarised, light settings): 25 s on 16 vCPUs (Intel Xeon).", "PBEsol+U relaxation, 2 runs (98 atoms, spin-polarised): 72 s (8 k-points, 9 steps) and 72 s (36 k-points, 2 steps) on 16 vCPUs (Intel Xeon).", "PBEsol+U single point with band energies, 3 runs (98 atoms, 36 k-points, spin-polarised): from 3.5 min (bands at 56 k-points) to 6.0 min (bands at 53 k-points) on 16 vCPUs (Intel Xeon), summing to 13 min.", "PBEsol+U DFPT Γ-point phonons, permittivity and Born charges with their ground state (98 atoms, 18 k-points, further k-points of its own for the field's response, spin-polarised): 21 min on 16 vCPUs (AMD EPYC).", "Together these used 158 vCPU-hours."]}}